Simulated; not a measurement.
{"film": "amorphous In–Ga–Zn oxide (In:Ga:Zn = 4:1:1)", "defect": "an oxygen vacancy", "method": "Plane-wave PAW DFT in VASP 6.6.1, with the potentials In_d, Ga_d_GW, Zn, O and H, at 450 eV, in a periodic amorphous cell of about 72 metal atoms, made self-consistent at the one k-point (¼, ¼, ¼). Each run begins with a rough one in PBEsol, which in a charged cell gives a BRMIX warning, as it starts from neutral atoms. Every run is a single point at a structure that r²SCAN relaxed in our DFT code, in a cell that a learned potential had quenched. A defect's structure is a minimum from a search about one site. It needn't be the lowest there, nor its charge the stable one. The cell has one defect for about 100 O, and a uniform background cancels any charge. Its O are matched to the perfect film's by the least movement, which also names any vacant site, and a distance from the defect is from the nearest of that site and its H. r²SCAN and LAK are meta-GGAs, and HSE06 is a screened hybrid. A quadrupole coupling, as NMR sees it, is C_Q = eQV_zz/h, where V_zz is the largest principal value in size of the electric field gradient at the nucleus, with the atoms at rest and no spin. η is that tensor's asymmetry, from 0 to 1, and near 1 the sign of C_Q means little. Q is 2.85783 for ²H, −25.58 for ¹⁷O, 772 for ¹¹⁵In, 107 for ⁷¹Ga and 122 for ⁶⁷Zn, in mb (Pyykkö, Mol. Phys. 116, 1328, 2018), the last good to 8%. The cores are frozen, so their polarisation is left out. The atoms described are any H, any hydroxyl's O, the nearest metal to any H on metal and, where electrons are trapped, the nearby metal or pair of metals whose spheres gain most s electrons in r²SCAN. Beside an H, those must also match the metals that hold the electrons in our DFT code. If that leaves no O or no metal, the most changed one is added, which is that within 4 Å whose 1s level the defect moves most, up or down. In, Ga and Zn count as bonded to O within 2.65, 2.35 and 2.5 Å, and to H within 2.45, 2.2 and 2.25, and H to O within 1.3.", "film's_making": "The film is modelled by 7 cubic, periodic and stoichiometric cells of 174 atoms, with no surface and no hydrogen of their own. A learned potential cooled each from a melt, at 10 K/ps from 1,900 to 700 K, at no pressure. 1 more of this film's cells was dropped for beginning to crystallise. r²SCAN relaxed the cells to zero pressure, though a cube keeps a shear stress of about 1 GPa, and aged them: it put a vacancy (neutral, and +2) or a proton at each O, or a hydride beside each metal atom, relaxed, undid that and relaxed again, and kept any form that was over 0.04 eV lower with no O–O or metal–metal bond. A wider search can still find lower ones. A sputtered or ALD film isn't made so, and its structure may differ.", "known_errors": "Against PySCF's r²SCAN with all electrons in 11 small molecules, the gradients at In, Ga and Zn were on average 10 to 12% too small with the usual potentials, and 2 to 4% with semicore ones, which free the next s and p shells. With either they were about 4% too small at O, and 3% too large at H. In four cells of amorphous InGaZnO₄, semicore potentials raised In's by 10%, Ga's by 9% and Zn's by 4%. No value here is corrected for that. In five defects' cells with the usual potentials, a cutoff of 600 eV or four k-points moved an element's in r²SCAN by under 1% on average. No larger cell was tried, and no second code has repeated a film.", "lab_check": "Against seven measured couplings of Zn, Ga and O in crystalline oxides and hydroxides, r²SCAN's median miss was 20%, which misses our bar of 15%, LAK's 20% and HSE06's 18%. r²SCAN's were 20 to 26% too small at three Ga, 43% at the one Zn, and up to 17% too large at three O. With semicore potentials, which we tried afterwards, its median miss was 18%. We found none at In or H, or in a film.", "series": "Quadrupole couplings: oxygen vacancies in amorphous In–Ga–Zn oxide (In:Ga:Zn = 4:1:1)", "cell": {"name": "cell 5, site 157", "atoms_with_no_defect": "In48 Ga12 Zn12 O102", "side_Å": 13.17, "film's_density_g/cm³": 6.37}, "charge": "+2", "metals_about_the_vacant_site_in_the_perfect_film": "In2Ga", "atoms_within_4_Å_of_the_defect_or_described_below,_by_their_numbers_in_this_cell,_xyz_in_Å": "the vacant site: 0.00 0.00 0.00; O 74: 1.52 1.10 0.43; In 12: -0.62 1.44 1.22; Ga 48: 1.02 1.16 -1.36; O 126: -0.79 1.59 -1.20; O 111: -0.41 -0.57 2.16; O 77: 1.21 -0.35 -2.30; In 4: 0.51 -2.29 1.26; O 112: -2.79 -0.82 -0.70; Zn 71: -2.37 0.56 -1.91; O 113: 2.58 -1.68 0.48; Ga 57: 2.93 0.05 1.11; O 72: -0.37 -3.27 -0.33; O 92: -2.78 1.77 1.34; O 163: 0.44 1.93 3.11; O 122: -0.19 3.53 1.08; In 23: -2.15 -2.74 -1.33; Ga 59: 0.69 -1.92 -3.12; O 110: 2.07 2.50 -2.02; Zn 68: 3.24 -1.85 -1.33; O 160: -2.90 -1.89 1.95", "about_this_form": ["The perfect film here is a lower form of the cell, to which the search for this defect led."], "nuclei": [{"nucleus": "¹⁷O of atom 126", "is": "the most changed O within 4 Å", "neighbours_(and_how_many_O_each_metal_has)": "Ga at 1.86 Å (4 O), Zn at 2.02 Å (4 O), In at 2.24 Å (5 O), In at 2.43 Å (6 O)", "from_the_defect_Å": 2.14, "in_the_perfect_film": "Ga at 1.88 Å (5 O), Zn at 1.92 Å (4 O), In at 2.07 Å (5 O)", "moved_from_there_Å": 0.98, "in_the_perfect_film_in_r²SCAN": {"C_Q_MHz": 4.56, "η": 0.39}, "C_Q_MHz": {"r²SCAN": -2.27, "LAK": -2.09, "HSE06": -2.44}, "η": {"r²SCAN": 0.85, "LAK": 0.86, "HSE06": 0.83}}, {"nucleus": "⁶⁷Zn of atom 71", "is": "the most changed metal within 4 Å", "neighbours": "O at 1.89, 2.00, 2.02 and 2.06 Å; nearest metal In at 2.98 Å", "from_the_defect_Å": 3.1, "in_the_perfect_film": "O at 1.90, 1.92, 2.01 and 2.04 Å; nearest metal In at 2.93 Å", "moved_from_there_Å": 0.23, "in_the_perfect_film_in_r²SCAN": {"C_Q_MHz": 21.9, "η": 0.94}, "C_Q_MHz": {"r²SCAN": 30.8, "LAK": 31.4, "HSE06": 31.2}, "η": {"r²SCAN": 0.3, "LAK": 0.3, "HSE06": 0.31}}], "other_atoms_within_4_Å": {"columns": "the atom (and its neighbours), its distance from the defect in Å, C_Q in MHz in the perfect film in r²SCAN, the same here in r²SCAN, LAK and HSE06, and η here in r²SCAN", "rows": ["O 74 (InGa2, was In2Ga2) 1.93 4.37 -3.93 -3.72 -4.10 0.98", "In 12 (6 O, was 5 O) 1.99 -182 145 144 153 0.53", "Ga 48 (4 O, was 5 O) 2.06 -6.9 9.9 10.0 10.4 0.88", "O 111 (In3Ga) 2.27 1.26 2.84 2.74 2.95 0.65", "O 77 (Ga2Zn, was Ga2Zn2) 2.63 -3.59 -5.04 -4.72 -5.29 0.59", "In 4 (6 O, was 5 O) 2.66 147 -266 -263 -281 0.44", "O 112 (In2Zn) 2.99 3.93 4.00 3.81 4.17 0.24", "O 113 (In2GaZn) 3.11 2.30 1.79 1.70 1.84 0.52", "Ga 57 (4 O) 3.13 14.1 12.2 12.2 12.7 0.78", "O 72 (In2Ga) 3.31 5.26 6.00 5.60 6.23 0.25", "O 92 (In3Zn) 3.55 -2.97 -2.99 -2.86 -3.14 0.68", "O 163 (In4) 3.69 3.05 3.03 2.83 3.21 0.48", "O 122 (In2Ga) 3.69 -5.07 4.71 4.37 4.98 0.70", "In 23 (5 O, was 4 O) 3.72 -306 -239 -234 -253 0.84", "Ga 59 (4 O) 3.73 -16.7 -16.6 -16.6 -17.4 0.34", "O 110 (In2Ga) 3.82 3.01 4.44 4.01 4.73 0.36", "Zn 68 (4 O, was 5 O) 3.96 -12.5 -15.1 -15.4 -15.6 0.95", "O 160 (In2Ga) 3.97 3.28 4.55 4.32 4.69 0.63"]}, "run_times": ["r²SCAN ground state, with core levels and field gradients, in VASP, 2 runs (173 to 174 atoms): 539 to 912 s each on 16 vCPUs (AMD EPYC).", "LAK ground state, with core levels and field gradients, in VASP (173 atoms): 666 s on 16 vCPUs (Intel Xeon).", "HSE06 ground state, with core levels and field gradients, in VASP (173 atoms): 2,851 s on 16 vCPUs (AMD EPYC)."]}